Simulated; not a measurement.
{"formula": "SiC", "space_group": "P6_3mc", "property": "a dopant's or impurity's charge states, levels and formation energy", "of": {"defect": "Au on C's site", "site": ["C", "2b", "1/3", "2/3", 0.4381]}, "series": ["Guests on C's site in SiC (P6_3mc)", "Au on C's site in different crystals"], "results": {"r²SCAN": {"method": {"name": "r²SCAN supercell at one k-point, searched from several starting structures in PBEsol, corrected for its size, and set against HSE06's band edges, with the energies of the states that are stable or nearly so from a larger supercell of 184 atoms", "program": "VASP 6.6.1 for the supercells and the alignment of the band edges, and our DFT code for the host's permittivities, gap in HSE06 and competing phases, with our own scripts for the search, the relaxations and the size correction", "known_error": "As it's run here, against 33 measured levels of 4d and 5d metals on a site (21 in Si or Ge), this method was 0.18 eV off on average, or 14% of the gap (35% at worst), and mostly too high, where guessing mid-gap is 26% off. Any that it didn't find in the gap (5) count as at its edge. That passed our mark. The tests of the method as it's run here weren't blind: the calculation, and our rules for which values count, were refined after results on those cases had been seen, though nothing was fitted to them. Formation energies were checked only for 8 interstitial 3d metals in Si, and were 0.43 eV (16%) from measured ones on average, and mostly too low.", "formation_energies": "They are VASP's, all lowered by 0.03 eV, which is our DFT code's difference from it on single points at a charge of +2, each with its own elements. That is because VASP's PAW files here are lighter."}, "values": {"host_band_gap_in_HSE06_eV": 3.14, "stable_charges": [3, 2, 1, 0, -1], "further_charges_may_be_stable": true, "transition_levels": [{"charges": "+3/+2", "above_valence_band_eV": 1.19, "below_conduction_band_eV": 1.95}, {"charges": "+2/+1", "above_valence_band_eV": 1.72, "below_conduction_band_eV": 1.42}, {"charges": "+1/0", "above_valence_band_eV": 2.37, "below_conduction_band_eV": 0.77}, {"charges": "0/-1", "above_valence_band_eV": 2.95, "below_conduction_band_eV": 0.19}], "formation_energy_with_fermi_level_at_valence_band_top_eV": {"+3": 1.74, "+2": 2.92, "+1": 4.65, "0": 7.02, "-1": 9.97, "-2": 13.46}, "formation_energy_with_fermi_level_in_mid_gap_eV": 6.06, "growth_for_these_energies": {"favours_the_defect": "most", "chemical_potentials_from_elements_at_0_K_eV": {"Au": -0.02, "C": -0.59}, "in_equilibrium_with": ["elemental Si", "solid Au₄Si from OQMD"]}, "unpaired_electrons": {"+3": 0, "+2": 1, "+1": null, "0": 1, "-1": null}, "capture_of_a_carrier": {"charge_before": 1, "captures": "hole", "zero_phonon_line_eV": 1.72, "relaxation_energy_eV": 0.27, "mean_phonon_energy_meV": 78, "huang_rhys_factor": 3.5, "classical_barrier_to_nonradiative_capture_eV": 1.93, "emission_peak_if_radiative_eV": 1.45, "emission_width_at_300_K_eV": 0.36}}, "bader_charges": {"method": "Bader's partition of r²SCAN's density in our DFT code, on VASP's structures and spins, in units of e. They are usually much smaller than formal charges.", "by_the_cell's_charge": {"+3": {"guest": -1.16, "atom_that_it_replaces": -2.89, "nearest_neighbours": [{"element": "Si", "count": 4, "mean_charge": 2.81, "in_the_perfect_crystal": 2.89}]}, "+2": {"guest": -1.45, "atom_that_it_replaces": -2.89, "nearest_neighbours": [{"element": "Si", "count": 4, "mean_charge": 2.76, "in_the_perfect_crystal": 2.89}]}, "+1": {"guest": -1.78, "atom_that_it_replaces": -2.89, "nearest_neighbours": [{"element": "Si", "count": 4, "mean_charge": 2.73, "in_the_perfect_crystal": 2.89}]}, "0": {"guest": -2.09, "atom_that_it_replaces": -2.89, "nearest_neighbours": [{"element": "Si", "count": 4, "mean_charge": 2.7, "in_the_perfect_crystal": 2.89}]}, "−1": {"guest": -2.33, "atom_that_it_replaces": -2.89, "nearest_neighbours": [{"element": "Si", "count": 4, "mean_charge": 2.65, "in_the_perfect_crystal": 2.89}]}}}, "second_code": {"method": "Our DFT code repeated the stable states in r²SCAN as single points on VASP's structures and spins, with its own PAW files and its own energies of the elements. It then searched each for a lower electronic state, with the spin free and the atoms held. The structures, the band edges, any change in a larger supercell and any hydrogen-like estimate are taken from the first calculation, so those aren't checked.", "levels_above_valence_band": {"(+3/+2)": {"VASP_eV": 1.19, "dft_eV": 1.21, "difference_as_percent_of_the_gap": 0.7}, "(+2/+1)": {"VASP_eV": 1.72, "dft_eV": 1.73, "difference_as_percent_of_the_gap": 0.4}, "(+1/0)": {"VASP_eV": 2.37, "dft_eV": 2.38, "difference_as_percent_of_the_gap": 0.2}, "(0/−1)": {"VASP_eV": 2.95, "dft_eV": 2.94, "difference_as_percent_of_the_gap": -0.2}}, "formation_energy_from_the_elements_in_mid_gap": {"VASP_eV": 6.66, "dft_eV": 6.63, "difference_as_percent": -0.5}, "search_by_charge": {"+3": "It found no state more than 0.05 eV lower.", "+2": "It found no state more than 0.05 eV lower.", "+1": "It found no state more than 0.05 eV lower.", "0": "It found no state more than 0.05 eV lower.", "−1": "It found no state more than 0.05 eV lower."}}, "g0w0": {"method": "Our DFT code ran G₀W₀ from r²SCAN, without spin–orbit coupling, on the host's own cell, with a k-mesh of 6×6×2, and on the defect's closed shells, with the supercell's 96 sites and one k-point. A closed shell's quasiparticle gives the level with the atoms held, and our own code corrects that for the cell's size, taking its charge as a point. VASP's energy of the relaxation that follows is added where an electron leaves, and subtracted where one arrives. A level that takes several electrons at once is the mean of its steps. These levels weren't converged in the cell's size or checked against measurements, and a d or f level can depend strongly on the functional from which G₀W₀ starts.", "host's_gap_eV": 3.47, "levels": {"(+3/+2)": {"r²SCAN's_level_as_percent_of_HSE06's_gap": 38, "G₀W₀'s_level_above_its_valence_band_eV": 1.17, "as_percent_of_its_gap": 34, "steps": [{"from_charge": 3, "to_charge": 2, "G₀W₀'s_level_with_the_atoms_held_eV": 1.39, "r²SCAN's_relaxation_energy_eV": 0.26, "change_in_a_larger_supercell_eV": 0.04}]}, "(+2/+1)": {"r²SCAN's_level_as_percent_of_HSE06's_gap": 55, "G₀W₀'s_level_above_its_valence_band_eV": 1.71, "as_percent_of_its_gap": 49, "steps": [{"from_charge": 1, "to_charge": 2, "G₀W₀'s_level_with_the_atoms_held_eV": 1.38, "r²SCAN's_relaxation_energy_eV": 0.27, "change_in_a_larger_supercell_eV": 0.06}]}, "(+1/0)": {"r²SCAN's_level_as_percent_of_HSE06's_gap": 76, "G₀W₀'s_level_above_its_valence_band_eV": 2.37, "as_percent_of_its_gap": 68, "steps": [{"from_charge": 1, "to_charge": 0, "G₀W₀'s_level_with_the_atoms_held_eV": 2.54, "r²SCAN's_relaxation_energy_eV": 0.28, "change_in_a_larger_supercell_eV": 0.11}]}, "(0/−1)": {"r²SCAN's_level_as_percent_of_HSE06's_gap": 94, "doubt": "Our DFT code warned of this quasiparticle, or it mixes several of r²SCAN's orbitals.", "G₀W₀'s_level_above_its_valence_band_eV": 3.05, "as_percent_of_its_gap": 88, "steps": [{"from_charge": -1, "to_charge": 0, "G₀W₀'s_level_with_the_atoms_held_eV": 2.67, "r²SCAN's_relaxation_energy_eV": 0.3, "change_in_a_larger_supercell_eV": 0.08}]}}}}, "HSE06": {"method": {"name": "HSE06 supercell at one k-point, with the atoms relaxed from where r²SCAN left them after a search in PBEsol, and corrected for its size, with r²SCAN's changes of energy in a larger supercell of 184 atoms", "program": "Our DFT code, after the semilocal runs in VASP 6.6.1, with our own scripts for the search, the relaxations and the size correction", "known_error": "As it's run here, against 33 measured levels of 4d and 5d metals on a site (21 in Si or Ge), this method was 0.12 eV off on average, or 10% of the gap (32% at worst), and mostly too high, where guessing mid-gap is 26% off. Any that it didn't find in the gap (6) count as at its edge. That passed our mark. The tests of the method as it's run here weren't blind: the calculation, and our rules for which values count, were refined after results on those cases had been seen, though nothing was fitted to them."}, "values": {"host_band_gap_eV": 3.14, "stable_charges": [3, 2, 1, 0, -1], "further_charges_may_be_stable": true, "transition_levels": [{"charges": "+3/+2", "above_valence_band_eV": 1.08, "below_conduction_band_eV": 2.06}, {"charges": "+2/+1", "above_valence_band_eV": 1.57, "below_conduction_band_eV": 1.57}, {"charges": "+1/0", "above_valence_band_eV": 2.27, "below_conduction_band_eV": 0.87}, {"charges": "0/-1", "above_valence_band_eV": 2.8, "below_conduction_band_eV": 0.34}], "capture_of_a_carrier": {"charge_before": 1, "captures": "hole", "zero_phonon_line_eV": 1.57, "relaxation_energy_eV": 0.28, "mean_phonon_energy_meV": 78, "huang_rhys_factor": 3.6, "classical_barrier_to_nonradiative_capture_eV": 1.49, "emission_peak_if_radiative_eV": 1.29, "emission_width_at_300_K_eV": 0.37}}}, "DD-RSH-CAM": {"method": {"name": "DD-RSH-CAM supercell at one k-point, with the atoms relaxed from where r²SCAN left them after a search in PBEsol, and corrected for its size, with r²SCAN's changes of energy in a larger supercell of 184 atoms", "program": "Our DFT code, after the semilocal runs in VASP 6.6.1, with our own scripts for the search, the relaxations and the size correction", "known_error": "As it's run here, against 31 measured levels of 4d and 5d metals on a site (21 in Si or Ge), this method was 0.17 eV off on average, or 13% of the gap (32% at worst), and mostly too high, where guessing mid-gap is 25% off. Any that it didn't find in the gap (6) count as at its edge. That passed our mark. It gave no value for 2 more. The tests of the method as it's run here weren't blind: the calculation, and our rules for which values count, were refined after results on those cases had been seen, though nothing was fitted to them."}, "values": {"host_band_gap_eV": 3.34, "stable_charges": [3, 2, 1, 0, -1], "further_charges_may_be_stable": true, "transition_levels": [{"charges": "+3/+2", "above_valence_band_eV": 1.26, "below_conduction_band_eV": 2.08}, {"charges": "+2/+1", "above_valence_band_eV": 1.75, "below_conduction_band_eV": 1.59}, {"charges": "+1/0", "above_valence_band_eV": 2.43, "below_conduction_band_eV": 0.91}, {"charges": "0/-1", "above_valence_band_eV": 2.94, "below_conduction_band_eV": 0.39}], "capture_of_a_carrier": {"charge_before": 1, "captures": "hole", "zero_phonon_line_eV": 1.75, "relaxation_energy_eV": 0.26, "mean_phonon_energy_meV": 78, "huang_rhys_factor": 3.3, "classical_barrier_to_nonradiative_capture_eV": 2.17, "emission_peak_if_radiative_eV": 1.49, "emission_width_at_300_K_eV": 0.35}}}}, "agreement": "The functionals r²SCAN, HSE06 and DD-RSH-CAM agree that this defect can turn positive (a donor level) or negative (an acceptor level), and that it is stable at a charge of +3, +2, +1, 0 and −1. A level counts here however deep it is, and needn't dope the crystal. Further charges may be stable in each. Of the levels that can be compared, (0/−1) differs most: r²SCAN, HSE06 and DD-RSH-CAM put it 94%, 89% and 88% of the way up their gaps, and differ by 6% of the gap. These results aren't independent: the hybrids start from r²SCAN's structures and spins, or from each other's, and try no other charge, and r²SCAN takes HSE06's band edges.", "formation_energy_from_the_elements_in_mid_gap": {"about": "The guest comes from its element at 0 K, and any atom that it replaces returns to its own, so no compound limits their chemical potentials. The Fermi level is in the middle of HSE06's gap, and each method has its own lowest charge there. The elements have r²SCAN's structures and magnetic orders in each method, but for weak moments and moves worth under 0.05 eV, and any change that r²SCAN found in a larger supercell is added in each. Unless it's noted otherwise, the r²SCAN and rev-vdW-DF2 values are VASP's, shifted by our DFT code's difference from it on single points in r²SCAN. The HSE06 value comes from the same code and supercells as its levels, with no dispersion forces. The rev-vdW-DF2 value comes from single points in VASP on r²SCAN's structures and spins, at each charge within 0.5 eV of the lowest in r²SCAN. HSE06's and rev-vdW-DF2's formation energies haven't been checked against measurements. The charge in mid-gap is +2 in r²SCAN, +2 in HSE06, +1 in rev-vdW-DF2.", "r²SCAN": {"program": "VASP, shifted towards our DFT code", "charge": 2, "energy_eV": 6.63}, "HSE06": {"program": "our DFT code", "charge": 2, "energy_eV": 6.97, "by_charge_with_fermi_level_at_valence_band_top_eV": {"+3": 2.75, "+2": 3.83, "+1": 5.4, "0": 7.67, "−1": 10.47}}, "rev-vdW-DF2": {"program": "VASP, shifted towards our DFT code", "charge": 1, "energy_eV": 6.55}, "agreement": {"on_the_sign": "they agree", "spread_eV": 0.42, "spread_as_percent_of_the_mean_size": 6}}, "explaining_quantities": {"about": "These are for the first supercell, and the charges that came out stable, except those whose energy is only an estimate. Each functional relaxes from the last one's structure, and stops once it's predicted to gain under 8 meV more (16 in r²SCAN, after its first step), so distances may be a few hundredths of an Å off its own minimum, or still the last one's. One k-point can split bonds that should be equal, by as much as 6% for a soft centre in a narrow gap, and so a splitting of that size doesn't show a real distortion. A guest's move off its site may be false too. Orbitals are Kohn–Sham ones at the supercell's one k-point, which misses the band edges, and count from that functional's own valence-band top with no correction for the cell's charge, so they aren't transition levels. The nearest atoms needn't all be bonded.", "host_band_edges_on_r²SCAN's_structure_with_the_mean_potentials_aligned": {"r²SCAN": {"valence_band_top_eV": 0.0, "conduction_band_bottom_eV": 2.61}, "HSE06": {"valence_band_top_eV": -0.48, "conduction_band_bottom_eV": 2.66}}, "host_static_permittivity_in_r²SCAN_principal_values": [9.8, 9.8, 10.4], "r²SCAN": {"moments_and_shares": "within VASP's atomic spheres", "nearest_atoms_of_the_replaced_atom_Å": {"Si": [1.88, 1.88, 1.88, 1.89]}, "by_charge": {"+3": {"nearest_atoms_Å": {"Si": [2.29, 2.29, 2.3, 2.31]}, "guest_off_its_site_Å": 0.0, "largest_move_of_a_host_atom_Å": 0.42, "the_cell's_moment_μB": 0, "highest_filled_orbital": {"eV": -0.34, "percent_on_the_guest": 1}, "lowest_empty_orbital": {"eV": 1.59, "percent_on_the_guest": 29}}, "+2": {"nearest_atoms_Å": {"Si": [2.27, 2.27, 2.28, 2.28]}, "guest_off_its_site_Å": 0.12, "largest_move_of_a_host_atom_Å": 0.49, "the_cell's_moment_μB": 1, "moment_on_the_guest_μB": 0.14, "highest_filled_orbital": {"eV": 1.26, "percent_on_the_guest": 30}, "lowest_empty_orbital": {"eV": 1.77, "percent_on_the_guest": 29}}, "+1": {"is_settled": false, "nearest_atoms_Å": {"Si": [2.23, 2.25, 2.25, 2.27]}, "guest_off_its_site_Å": 0.18, "largest_move_of_a_host_atom_Å": 0.5, "the_cell's_moment_μB": 0, "highest_filled_orbital": {"eV": 1.5, "percent_on_the_guest": 30}, "lowest_empty_orbital": {"eV": 2.07, "percent_on_the_guest": 34}}, "0": {"nearest_atoms_Å": {"Si": [2.22, 2.22, 2.23, 2.24]}, "guest_off_its_site_Å": 0.12, "largest_move_of_a_host_atom_Å": 0.44, "the_cell's_moment_μB": 1, "moment_on_the_guest_μB": 0.17, "highest_filled_orbital": {"eV": 1.77, "percent_on_the_guest": 34}, "lowest_empty_orbital": {"eV": 2.36, "percent_on_the_guest": 32}}, "-1": {"is_settled": false, "nearest_atoms_Å": {"Si": [2.21, 2.21, 2.22, 2.23]}, "guest_off_its_site_Å": 0.11, "largest_move_of_a_host_atom_Å": 0.42, "the_cell's_moment_μB": 0, "highest_filled_orbital": {"eV": 2.05, "percent_on_the_guest": 32}, "lowest_empty_orbital": {"eV": 2.68, "percent_on_the_guest": 35}}}}, "HSE06": {"moments_and_shares": "Hirshfeld's and Voronoi's, in our DFT code", "nearest_atoms_of_the_replaced_atom_Å": {"Si": [1.88, 1.88, 1.88, 1.89]}, "by_charge": {"+3": {"nearest_atoms_Å": {"Si": [2.31, 2.31, 2.31, 2.32]}, "guest_off_its_site_Å": 0.01, "largest_move_of_a_host_atom_Å": 0.43, "the_cell's_moment_μB": 0, "highest_filled_orbital": {"eV": -0.36, "percent_on_the_guest": 0}, "lowest_empty_orbital": {"eV": 2.15, "percent_on_the_guest": 15}}, "+2": {"nearest_atoms_Å": {"Si": [2.28, 2.29, 2.29, 2.3]}, "guest_off_its_site_Å": 0.13, "largest_move_of_a_host_atom_Å": 0.51, "the_cell's_moment_μB": 1, "moment_on_the_guest_μB": 0.19, "highest_filled_orbital": {"eV": 1.45, "percent_on_the_guest": 17}, "lowest_empty_orbital": {"eV": 2.3, "percent_on_the_guest": 15}}, "+1": {"nearest_atoms_Å": {"Si": [2.24, 2.26, 2.26, 2.29]}, "guest_off_its_site_Å": 0.19, "largest_move_of_a_host_atom_Å": 0.51, "the_cell's_moment_μB": 0, "highest_filled_orbital": {"eV": 1.64, "percent_on_the_guest": 17}, "lowest_empty_orbital": {"eV": 2.67, "percent_on_the_guest": 18}}, "0": {"nearest_atoms_Å": {"Si": [2.23, 2.24, 2.24, 2.26]}, "guest_off_its_site_Å": 0.13, "largest_move_of_a_host_atom_Å": 0.47, "the_cell's_moment_μB": 1, "moment_on_the_guest_μB": 0.22, "highest_filled_orbital": {"eV": 1.96, "percent_on_the_guest": 20}, "lowest_empty_orbital": {"eV": 2.9, "percent_on_the_guest": 16}}, "-1": {"nearest_atoms_Å": {"Si": [2.22, 2.22, 2.23, 2.23]}, "guest_off_its_site_Å": 0.11, "largest_move_of_a_host_atom_Å": 0.41, "the_cell's_moment_μB": 0, "highest_filled_orbital": {"eV": 2.19, "percent_on_the_guest": 18}, "lowest_empty_orbital": {"eV": 3.31, "percent_on_the_guest": 18}}}}, "DD-RSH-CAM": {"moments_and_shares": "Hirshfeld's and Voronoi's, in our DFT code", "nearest_atoms_of_the_replaced_atom_Å": {"Si": [1.88, 1.88, 1.88, 1.89]}, "by_charge": {"+3": {"nearest_atoms_Å": {"Si": [2.31, 2.31, 2.32, 2.32]}, "guest_off_its_site_Å": 0.01, "largest_move_of_a_host_atom_Å": 0.43, "the_cell's_moment_μB": 0, "highest_filled_orbital": {"eV": -0.36, "percent_on_the_guest": 0}, "lowest_empty_orbital": {"eV": 2.44, "percent_on_the_guest": 14}}, "+2": {"nearest_atoms_Å": {"Si": [2.29, 2.29, 2.3, 2.3]}, "guest_off_its_site_Å": 0.13, "largest_move_of_a_host_atom_Å": 0.51, "the_cell's_moment_μB": 1, "moment_on_the_guest_μB": 0.18, "highest_filled_orbital": {"eV": 1.51, "percent_on_the_guest": 16}, "lowest_empty_orbital": {"eV": 2.59, "percent_on_the_guest": 14}}, "+1": {"nearest_atoms_Å": {"Si": [2.25, 2.27, 2.27, 2.29]}, "guest_off_its_site_Å": 0.19, "largest_move_of_a_host_atom_Å": 0.52, "the_cell's_moment_μB": 0, "highest_filled_orbital": {"eV": 1.7, "percent_on_the_guest": 16}, "lowest_empty_orbital": {"eV": 2.96, "percent_on_the_guest": 17}}, "0": {"nearest_atoms_Å": {"Si": [2.24, 2.25, 2.25, 2.27]}, "guest_off_its_site_Å": 0.13, "largest_move_of_a_host_atom_Å": 0.47, "the_cell's_moment_μB": 1, "moment_on_the_guest_μB": 0.21, "highest_filled_orbital": {"eV": 2.0, "percent_on_the_guest": 19}, "lowest_empty_orbital": {"eV": 3.18, "percent_on_the_guest": 15}}, "-1": {"nearest_atoms_Å": {"Si": [2.23, 2.23, 2.24, 2.24]}, "guest_off_its_site_Å": 0.12, "largest_move_of_a_host_atom_Å": 0.43, "the_cell's_moment_μB": 0, "highest_filled_orbital": {"eV": 2.23, "percent_on_the_guest": 17}, "lowest_empty_orbital": {"eV": 3.58, "percent_on_the_guest": 17}}}}}, "structure": {"host": {"relaxed_in": "r²SCAN", "relaxed_by": "our DFT code", "cell": {"a": 3.078, "c": 10.077}, "sites": [["Si", "2a", 0, 0, 0], ["Si", "2b", "1/3", "2/3", 0.2501], ["C", "2a", 0, 0, 0.1874], ["C", "2b", "1/3", "2/3", 0.4381]], "starting_structure": "a calculated one from the Alexandria database"}, "defect_in_r²SCAN": {"supercell_vectors_Å": [[0.0, 0.0, 10.077], [9.233, 5.331, 0.0], [0.0, 10.662, 0.0]], "the_16_nearest_atoms_from_the_guest_by_charge_Å": {"+3": [["Si", 1.87, 1.07, 0.76], ["Si", 0.0, -2.16, 0.76], ["Si", -1.88, 1.08, 0.76], ["Si", 0.0, 0.0, -2.31], ["C", 1.56, 2.7, -0.01], ["C", -1.56, 2.7, -0.01], ["C", -3.12, 0.0, -0.01], ["C", 1.56, 0.9, 2.55], ["C", -1.56, 0.9, 2.55], ["C", 3.12, 0.0, -0.01], ["C", -1.56, -2.71, -0.01], ["C", 0.0, -1.8, 2.55], ["C", 1.57, -2.71, -0.01], ["C", -1.56, 0.9, -2.57], ["C", 1.57, 0.9, -2.57], ["C", 0.0, -1.81, -2.57]], "+2": [["Si", 0.03, 0.02, -2.27], ["Si", -1.8, 1.06, 0.9], ["Si", 0.02, -2.09, 0.9], ["Si", 1.82, 1.05, 0.88], ["C", 0.02, -1.82, -2.49], ["C", -1.57, 0.93, -2.49], ["C", -1.53, -2.68, 0.11], ["C", -3.09, 0.01, 0.11], ["C", 1.57, -2.68, 0.11], ["C", -1.54, 2.7, 0.11], ["C", 1.62, 0.94, -2.5], ["C", 3.12, 0.01, 0.11], ["C", 1.57, 2.7, 0.11], ["C", 1.58, 0.92, 2.68], ["C", -1.55, 0.92, 2.7], ["C", 0.02, -1.81, 2.7]], "+1, not settled": [["Si", 0.12, 0.07, -2.23], ["Si", 0.04, -2.03, 0.98], ["Si", -1.74, 1.05, 0.98], ["Si", 1.81, 1.05, 0.88], ["C", 0.07, -1.8, -2.45], ["C", -1.52, 0.96, -2.45], ["C", -3.05, 0.04, 0.16], ["C", -1.49, -2.66, 0.16], ["C", 1.6, -2.64, 0.17], ["C", -1.49, 2.7, 0.17], ["C", 3.16, 0.04, 0.15], ["C", 1.62, 2.72, 0.15], ["C", 1.71, 0.99, -2.5], ["C", 1.62, 0.94, 2.71], ["C", 0.06, -1.8, 2.78], ["C", -1.53, 0.95, 2.78]], "0": [["Si", 0.02, 0.02, -2.21], ["Si", -0.08, -2.03, 0.9], ["Si", -1.79, 0.96, 0.9], ["Si", 1.79, 1.05, 0.86], ["C", 1.51, -2.67, 0.12], ["C", -1.56, 2.65, 0.12], ["C", -0.01, -1.84, -2.5], ["C", -1.6, 0.92, -2.5], ["C", 3.13, 0.0, 0.11], ["C", 1.62, 0.94, -2.53], ["C", 1.57, 2.73, 0.11], ["C", -3.16, 0.0, 0.12], ["C", -1.6, -2.74, 0.12], ["C", 1.57, 0.92, 2.7], ["C", -0.02, -1.83, 2.72], ["C", -1.6, 0.91, 2.72]], "-1, not settled": [["Si", -0.2, -2.05, 0.8], ["Si", -1.86, 0.87, 0.8], ["Si", -0.08, -0.04, -2.22], ["Si", 1.78, 1.06, 0.81], ["C", 1.41, -2.7, 0.05], ["C", -1.64, 2.59, 0.05], ["C", 3.09, -0.05, 0.03], ["C", 1.5, 2.74, 0.03], ["C", 1.52, 0.89, -2.6], ["C", 1.5, 0.88, 2.66], ["C", -1.68, 0.87, -2.57], ["C", -0.1, -1.89, -2.57], ["C", -0.11, -1.87, 2.64], ["C", -1.68, 0.86, 2.64], ["C", -3.27, -0.05, 0.05], ["C", -1.7, -2.81, 0.04]]}}}, "notes": {"on all the methods": ["Charges from +3 to −3 were calculated, in a supercell of 96 atoms whose images lie 10.1 Å apart. There, at one mean-value k-point, away from Γ, VASP relaxed 98 defect structures with PBEsol, and then, with r²SCAN, the best at each charge that the defect held. A relaxation stops, often at its first step in the second functional, once it is predicted to gain under 4 meV more in the first or 8 meV in the second (16 after its first step), and that gain is counted. One that runs out of steps may have up to 50 meV left. The size correction (after Kumagai and Oba) uses a static permittivity of 9.8 to 10.4 by axis. Of the structures in PBEsol, 32 began from random distortions on the reported site, at charges of +3, +2, +1, 0, −1 and −2. Where PBEsol left other forms near the best there, the lowest few were relaxed in r²SCAN too. That stage found no clearly lower state that is counted. Each of two sites of C had its own search through the charges. The numbers here are for the site C2, on which the defect costs least in r²SCAN, to within 0.05 eV, at a charge of 0.", "The levels on the other site are only for information, and are from r²SCAN's energies in the first supercell, counted from HSE06's valence-band top. On C1 it costs 0.05 eV less in mid-gap, and has (+3/+2) at 1.43 eV; (+2/+1) at 1.79 eV; (+1/0) at 2.36 eV; (0/−1) at 2.92 eV.", "No charge more positive than +3 was calculated, though it may reach one, so a level may be missing, and the formation energy too high.", "Only the nearest neighbours are listed, so longer bonds may be left out.", "An element's sites are numbered in the order in which the structure lists them.", "Every value leaves out spin–orbit coupling, which in r²SCAN hardly changes the host's gap. It is strong in the 5d shell of Au, so any level or spin that involves that shell is less sure.", "The host was relaxed with its symmetry kept. On a coarser k-mesh that both codes took, VASP's gap with the supercell's PAW files differs from our DFT code's in HSE06 by +0.004 eV (+0.1%), and in DD-RSH-CAM by +0.027 eV (+0.8%).", "DD-RSH-CAM's share of exact exchange comes from the electronic permittivity in r²SCAN, and wasn't made self-consistent. Fitted to the screening in the random-phase approximation on r²SCAN's bands, its inverse range is 1.45 Å⁻¹.", "The search can still miss a lower structure. In 91 settled defects of a random sample, twelve further random starting structures at each charge that they held lowered the least energy at some Fermi level by over 0.1 eV in 11, in r²SCAN's first supercell. The median of those falls was 0.4 eV (17% of the gap), and the largest 1.9 eV. Counting unstable charges too, 27 of 424 states fell by over 0.1 eV. This record's values include no such further random structures.", "To scale any error here, 0.1 eV is 3.2% of this crystal's gap in HSE06. The tests and other runs of ours that the methods' notes cite mostly used earlier builds of the programs."], "on r²SCAN": ["Aligned by the mean electrostatic potential, HSE06's valence-band top lies 0.48 eV below r²SCAN's, and its conduction-band bottom 0.05 eV above r²SCAN's, whose gap is 2.61 eV with the supercell's settings. Unless it is said below, a deep level stays put while those edges move, so its depth changes by that edge's shift.", "With r²SCAN, VASP also relaxed the states that are stable or nearly so in a larger supercell, of 184 atoms whose images lie 13.0 Å apart, and corrected them likewise. That changed their energies by −0.15 eV at +3, −0.12 eV at +2, −0.06 eV at +1, +0.05 eV at 0 and +0.13 eV at −1. The results include those changes, while the structures and the relaxation that follows a capture are the first cell's. Any other charge takes the change of the nearest one that was repeated. Counting from the valence-band top, the first cell alone gave (+3/+2) at 1.15 eV; (+2/+1) at 1.66 eV; (+1/0) at 2.26 eV; (0/−1) at 2.87 eV. A still larger cell might move (+1/0) and the formation energy by up to as much again, either way.", "At a charge of −1, it has 4 Si at 2.21 Å, where C had 4 Si at 1.89 Å. At a charge of 0, with one unpaired electron and 56% of the atoms' spin on one Au and one Si, it has 4 Si at 2.22 to 2.24 Å, where C had 4 Si at 1.89 Å. At a charge of +1, it has 4 Si at 2.23 to 2.27 Å, where C had 4 Si at 1.89 Å. At a charge of +2, with one unpaired electron and 54% of the atoms' spin on one Au and one Si, it has 4 Si at 2.27 Å, where C had 4 Si at 1.89 Å. At a charge of +3, it has 4 Si at 2.29 to 2.31 Å, where C had 4 Si at 1.89 Å.", "At a charge of +1 the defect can capture a hole from the valence-band top, which frees 1.72 eV. The atoms then move, by 1.3 amu^½ Å in mass-weighted distance, and give 0.27 eV to phonons, so the emission peaks at 1.45 eV. Of that relaxation, 0.10 eV is the correction for the cell's size, mostly for the ions' polarisation beyond it. The motion and its forces are only those within the cell. By the forces that set off that motion, the phonons' mean energy is 78 meV, and so the Huang–Rhys factor is 3.5. That makes the band 0.34 eV wide at half its height in the cold, and 0.36 eV at 300 K. The two states' parabolas cross 1.9 eV up, which is the classical barrier to capture without light. Any error in HSE06's gap passes into these energies. Stiff modes rule the phonons' mean energy, so the Huang–Rhys factor is a lower bound. This isn't the light of a transition within Au's own d or f shells, which wasn't calculated. In our tests of an earlier version of this method in GaN, emission peaks were 0.15 to 0.9 eV too low, or 4 to 26% of its gap.", "Where Au has a partly filled d or f shell, its levels are less sure, since r²SCAN misplaces such a shell. The spin isn't settled, since in the first supercell, with two unpaired electrons the charge of +1 lies only about 0.07 eV higher than with none; and with two unpaired electrons the charge of −1 lies only about 0.06 eV higher than with none.", "With the Fermi level at the valence-band top, the formation energy is 17.48 eV at a charge of −3. By these runs that charge is never stable, and in a larger cell the defect may not keep it.", "The supercell's shape and volume were held, and the strain around this Au reaches its images, so the formation energies may be too high or too low.", "The size correction reaches 2.1 eV in the first supercell, so the energy at a charge of +3 is less sure. HSE06 often makes so wide a gap too narrow, by a few tenths of an eV or, in the widest, by over 2 eV, so levels may lie further from one edge or both than is given, and one just inside the true gap may be missed. The edges' error also passes into the formation energies of charged states, and of those with a shallow or localised carrier.", "The chemical potentials rest on energies at 0 K in r²SCAN, by our DFT code, of the elements, the host and any competing phases, each relaxed within its symmetry and searched for lower magnetic states in small cells. Those phases were picked from lists of known and predicted crystals by earlier calculations and learned potentials' estimates, so one may have been missed. Unmeasured cells that seem to be only the host with a little of the guest weren't counted.", "The potentials depend on a compound of which our lists have no measured structure. If it isn't really so stable, the defect would usually cost less."], "on HSE06": ["Our DFT code then relaxed the perfect cell and ten of the defect's structures in HSE06, on the same lattice. The perfect cell's atoms hardly moved. The valence-band top and the gap of 3.14 eV are HSE06's by our DFT code for the crystal's own cell, whose atoms were relaxed likewise, but on a k-mesh and with its symmetry kept. That hardly changed the gap.", "At each structure's end our DFT code searched for a lower electronic state, with the net spin free. The atoms were held in that search, so it can miss a state that is lower only once they have moved. For the states that count it found none more than 0.03 eV lower.", "With r²SCAN, VASP also relaxed the states that are stable or nearly so in a larger supercell, of 184 atoms whose images lie 13.0 Å apart, and corrected them likewise. That changed their energies by −0.15 eV at +3, −0.12 eV at +2, −0.06 eV at +1, +0.05 eV at 0 and +0.13 eV at −1. HSE06 wasn't run in that cell, and its energies at those charges are given the same changes. A still larger cell might move a level by up to as much again, either way. Any other charge takes the change of the nearest one that was repeated.", "As the Fermi level rises through the gap, the defect's charge goes from +3 to +2, then +1, then 0, then −1. (+3/+2) lies 1.08 eV above the valence-band top and 2.06 eV below the conduction-band bottom. (+2/+1) lies 1.57 eV above the valence-band top and 1.57 eV below the conduction-band bottom. (+1/0) lies 2.27 eV above the valence-band top and 0.87 eV below the conduction-band bottom. (0/−1) lies 2.80 eV above the valence-band top and 0.34 eV below the conduction-band bottom.", "Counting from the valence-band top, the study from r²SCAN's energies, in the same gap, has (+3/+2) at 1.19 eV; (+2/+1) at 1.72 eV; (+1/0) at 2.37 eV; (0/−1) at 2.95 eV.", "At a charge of −1, it has 4 Si at 2.22 Å, where C had 4 Si at 1.89 Å. At a charge of 0, with one unpaired electron and 40% of the atoms' spin on one Au and one Si, it has 4 Si at 2.23 to 2.26 Å, where C had 4 Si at 1.89 Å. At a charge of +1, it has 4 Si at 2.24 to 2.29 Å, where C had 4 Si at 1.89 Å. At a charge of +2, with one unpaired electron and 37% of the atoms' spin on one Au and one Si, it has 4 Si at 2.29 Å, where C had 4 Si at 1.89 Å. At a charge of +3, it has 4 Si at 2.31 Å, where C had 4 Si at 1.89 Å.", "The defect's own relaxation in HSE06 gained 0.01 eV at +3, 0.01 eV at +2, 0.01 eV at +1, 0.02 eV at 0, 0.03 eV at −1, 0.02 eV at −2 and 0.03 eV at −3.", "At a charge of +1 the defect can capture a hole from the valence-band top, which frees 1.57 eV. The atoms then move, by 1.3 amu^½ Å in mass-weighted distance, and give 0.28 eV to phonons, so the emission peaks at 1.29 eV. Of that relaxation, 0.10 eV is the correction for the cell's size, mostly for the ions' polarisation beyond it. The motion and its forces are only those within the cell. By the forces that set off that motion, the phonons' mean energy is 78 meV, and so the Huang–Rhys factor is 3.6. That makes the band 0.35 eV wide at half its height in the cold, and 0.37 eV at 300 K. The two states' parabolas cross 1.5 eV up, which is the classical barrier to capture without light. Any error in HSE06's gap passes into these energies. Stiff modes rule the phonons' mean energy, so the Huang–Rhys factor is a lower bound. This isn't the light of a transition within Au's own d or f shells, which wasn't calculated. This hybrid's light, as it's calculated here, wasn't checked against measurement.", "Where Au has a partly filled d or f shell, its levels are less sure, since its starting structures and spins come from semilocal functionals, and a hybrid too can misplace such a shell.", "HSE06 often makes so wide a gap too narrow, by a few tenths of an eV or, in the widest, by over 2 eV, so levels may lie further from one edge or both than is given, and one just inside the true gap may be missed."], "on DD-RSH-CAM": ["Our DFT code then relaxed the perfect cell and ten of the defect's structures in DD-RSH-CAM, on the same lattice. The perfect cell's atoms hardly moved. The valence-band top and the gap of 3.34 eV are DD-RSH-CAM's by our DFT code for the crystal's own cell, whose atoms were relaxed likewise, but on a k-mesh and with its symmetry kept. That hardly changed the gap. DD-RSH-CAM's share of exact exchange falls from 100% at short range to 15% at long range, which is the inverse of the crystal's electronic permittivity, and is half way between at 0.3 Å.", "At each structure's end our DFT code searched for a lower electronic state, with the net spin free. The atoms were held in that search, so it can miss a state that is lower only once they have moved. For the states that count it found none more than 0.03 eV lower.", "With r²SCAN, VASP also relaxed the states that are stable or nearly so in a larger supercell, of 184 atoms whose images lie 13.0 Å apart, and corrected them likewise. That changed their energies by −0.15 eV at +3, −0.12 eV at +2, −0.06 eV at +1, +0.05 eV at 0 and +0.13 eV at −1. DD-RSH-CAM wasn't run in that cell, and its energies at those charges are given the same changes. A still larger cell might move a level by up to as much again, either way. Any other charge takes the change of the nearest one that was repeated.", "As the Fermi level rises through the gap, the defect's charge goes from +3 to +2, then +1, then 0, then −1. (+3/+2) lies 1.26 eV above the valence-band top and 2.08 eV below the conduction-band bottom. (+2/+1) lies 1.75 eV above the valence-band top and 1.59 eV below the conduction-band bottom. (+1/0) lies 2.43 eV above the valence-band top and 0.91 eV below the conduction-band bottom. (0/−1) lies 2.94 eV above the valence-band top and 0.39 eV below the conduction-band bottom.", "Counting from the valence-band top, the study from r²SCAN's energies, in HSE06's gap of 3.1 eV, has (+3/+2) at 1.19 eV; (+2/+1) at 1.72 eV; (+1/0) at 2.37 eV; (0/−1) at 2.95 eV. That puts (+3/+2) 1.95 eV, (+2/+1) 1.42 eV, (+1/0) 0.77 eV and (0/−1) 0.19 eV below HSE06's conduction-band bottom.", "At a charge of −1, it has 4 Si at 2.23 Å, where C had 4 Si at 1.89 Å. At a charge of 0, with one unpaired electron and 39% of the atoms' spin on one Au and one Si, it has 4 Si at 2.24 to 2.27 Å, where C had 4 Si at 1.89 Å. At a charge of +1, it has 4 Si at 2.25 to 2.29 Å, where C had 4 Si at 1.89 Å. At a charge of +2, with one unpaired electron and 36% of the atoms' spin on one Si and one Au, it has 4 Si at 2.29 Å, where C had 4 Si at 1.89 Å. At a charge of +3, it has 4 Si at 2.31 Å, where C had 4 Si at 1.89 Å.", "The defect's own relaxation in DD-RSH-CAM gained 0.02 eV at +3, 0.02 eV at +2, 0.02 eV at +1, 0.02 eV at 0, 0.03 eV at −1, 0.03 eV at −2 and 0.03 eV at −3.", "At a charge of +1 the defect can capture a hole from the valence-band top, which frees 1.75 eV. The atoms then move, by 1.3 amu^½ Å in mass-weighted distance, and give 0.26 eV to phonons, so the emission peaks at 1.49 eV. Of that relaxation, 0.10 eV is the correction for the cell's size, mostly for the ions' polarisation beyond it. The motion and its forces are only those within the cell. By the forces that set off that motion, the phonons' mean energy is 78 meV, and so the Huang–Rhys factor is 3.3. That makes the band 0.33 eV wide at half its height in the cold, and 0.35 eV at 300 K. The two states' parabolas cross 2.2 eV up, which is the classical barrier to capture without light. Any error in DD-RSH-CAM's gap passes into these energies. Stiff modes rule the phonons' mean energy, so the Huang–Rhys factor is a lower bound. This isn't the light of a transition within Au's own d or f shells, which wasn't calculated. This hybrid's light, as it's calculated here, wasn't checked against measurement.", "Where Au has a partly filled d or f shell, its levels are less sure, since its starting structures and spins come from semilocal functionals, and a hybrid too can misplace such a shell."]}, "run_times": ["HSE06 single point, with a search for lower states, in our DFT code (96 atoms): 147 s on 8 vCPUs (AMD EPYC).", "HSE06 relaxation, with a search for lower states, in our DFT code, 11 runs (96 atoms): 65 to 1,402 s each on 8 vCPUs (AMD EPYC, Intel Xeon).", "HSE06 band edges of the host in our DFT code, 2 runs (8 atoms): 6 to 9 s each on 16 vCPUs (AMD EPYC).", "HSE06 relaxation of the host's own cell in our DFT code (8 atoms): 11 s on 8 vCPUs (AMD EPYC).", "DD-RSH-CAM single point, with a search for lower states, in our DFT code (96 atoms): 237 s on 8 vCPUs (AMD EPYC).", "DD-RSH-CAM relaxation, with a search for lower states, in our DFT code, 11 runs (96 atoms): 75 to 3,581 s each on 8 vCPUs (AMD EPYC, Intel Xeon).", "DD-RSH-CAM band edges of the host in our DFT code, 2 runs (8 atoms): 7 to 9 s each on 16 vCPUs (AMD EPYC).", "DD-RSH-CAM relaxation of the host's own cell in our DFT code (8 atoms): 19 s on 8 vCPUs (AMD EPYC).", "HSE06 single point, with a search for lower states, in our DFT code (96 atoms): 13 s on one H200.", "DD-RSH-CAM single point, with a search for lower states, in our DFT code (96 atoms): 40 s on one H200.", "HSE06 single point of a reference in our DFT code, 2 runs (1 to 4 atoms): 13 to 16 s each on 8 vCPUs (AMD EPYC).", "r²SCAN single point, with a search for lower states, in our DFT code, 6 runs (96 atoms): 43 to 94 s each on 8 vCPUs (AMD EPYC, Intel Xeon).", "r²SCAN single point of a reference in our DFT code, 2 runs (1 to 4 atoms): 3 to 4 s each on 8 vCPUs (AMD EPYC).", "G₀W₀ of the host in our DFT code (8 atoms): 13 s on 16 vCPUs (Intel Xeon).", "G₀W₀ of a doped supercell in our DFT code, 3 runs (96 atoms): 40 to 54 s each on 16 vCPUs (AMD EPYC)."]}